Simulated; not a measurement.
{"formula": "Ba(H2PO2)2", "space_group": "Ccce", "property": "Seebeck coefficient against doping and temperature", "of": {"carriers": "electrons"}, "method": {"name": "Boltzmann equation at a constant relaxation time, on r²SCAN's bands with spin–orbit coupling and without rVV10", "program": "The DFT code and BoltzTraP2 26.3.1", "known_error": "In our only tests with gaps over 1 eV in r²SCAN, on three oxides and TiCoSb, whose gaps reach 2.2 eV, it fell short of all 14 measured coefficients, typically by a third."}, "notes": ["BoltzTraP2 interpolated the bands from 126 k-points that symmetry leaves distinct, and misses further points near the edges by about 1 meV.", "Each mass is that of one parabolic band with as many electrons and the same conductivity or Seebeck coefficient.", "The values without an axis are for grains of all orientations side by side.", "While one sign of carrier conducts, the coefficient depends on how the relaxation time changes with energy, and not on its length. The second set of values has scattering in proportion to the density of states, which in doped crystals missed measurements by more, nearly always falling short, and sometimes had the wrong sign.", "The highest power factor is sought among the dopings of 10¹⁷ to 10²¹ per cm³ that give the coefficient the carriers' own sign, and leave the Fermi level within 0.5 eV of the gap.", "Doping only moves the Fermi level in the static crystal's bands, which is crude at 10²¹ per cm³. Phonon drag and polarons are left out, and whether the crystal can be so doped or so heated isn't calculated.", "The remaining notes are on the crystal's structure and ground state.", "The gap in r²SCAN+rVV10 is typically 20 to 30% too narrow, by our tests."], "values": {"net_doping_per_cm3": [1e+18, 1e+19, 1e+20, 1e+21], "seebeck_coefficient_microvolt_per_K": {"300 K": [-460, -266, -103, -31], "600 K": [-555, -358, -174, -65], "900 K": [-618, -420, -232, -99]}, "seebeck_coefficient_with_scattering_by_density_of_states_microvolt_per_K": {"300 K": [-406, -215, -67, 38], "600 K": [-497, -300, -120, 25], "900 K": [-549, -352, -162, 0]}, "seebeck_coefficient_by_axis_microvolt_per_K": {"a": {"300 K": [-456, -262, -97, -56], "600 K": [-549, -352, -170, -106], "900 K": [-626, -429, -245, -142]}, "b": {"300 K": [-463, -269, -104, -29], "600 K": [-557, -360, -176, -55], "900 K": [-616, -419, -229, -80]}, "c": {"300 K": [-461, -267, -106, -18], "600 K": [-556, -359, -174, -48], "900 K": [-614, -417, -226, -85]}}, "conductivity_over_relaxation_time_1e18_per_ohm_m_s": {"300 K": [0.035, 0.35, 3.3, 21], "600 K": [0.033, 0.33, 3.1, 20], "900 K": [0.028, 0.28, 2.6, 17]}, "conductivity_over_relaxation_time_by_axis_1e18_per_ohm_m_s": {"a": {"300 K": [0.026, 0.26, 2.4, 14], "600 K": [0.023, 0.23, 2.1, 14], "900 K": [0.02, 0.2, 1.9, 14]}, "b": {"300 K": [0.039, 0.39, 3.8, 26], "600 K": [0.037, 0.37, 3.5, 23], "900 K": [0.032, 0.32, 3.0, 19]}, "c": {"300 K": [0.041, 0.41, 3.9, 23], "600 K": [0.038, 0.38, 3.7, 21], "900 K": [0.033, 0.32, 3.1, 19]}}, "fermi_level_above_the_conduction_band_bottom_eV": {"300 K": [-0.07, -0.01, 0.09, 0.35], "600 K": [-0.2, -0.08, 0.06, 0.32], "900 K": [-0.37, -0.19, 0.01, 0.28]}, "conductivity_mass_in_electron_masses": {"300 K": [0.79, 0.8, 0.84, 1.3], "600 K": [0.86, 0.87, 0.91, 1.4], "900 K": [1.0, 1.0, 1.1, 1.6]}, "seebeck_mass_in_electron_masses": {"300 K": [0.77, 0.78, 0.8, 1.0], "600 K": [0.8, 0.81, 0.82, 1.1], "900 K": [0.87, 0.88, 0.9, 1.2]}, "highest_power_factor_over_relaxation_time_1e10_W_per_m_K2_s": {"300 K": 3.6, "600 K": 9.7, "900 K": 17}, "doping_at_that_power_factor_per_cm3": {"300 K": 7e+19, "600 K": 2e+20, "900 K": 4e+20}, "seebeck_coefficient_at_that_power_factor_microvolt_per_K": {"300 K": -128, "600 K": -140, "900 K": -137}, "gap_of_these_bands_eV": 5.57}, "structure": {"origin_choice": 2, "cell": {"a": 6.259, "b": 15.062, "c": 6.125}, "sites": [["Ba", "4a", 0, 0.25, 0.25], ["H", "16i", 0.1208, 0.0436, 0.6195], ["P", "8f", 0, 0.6021, 0.25], ["O", "16i", 0.1497, 0.1543, 0.896]], "relaxed_in": "r²SCAN+rVV10", "starting_structure": "a measured one from the Crystallography Open Database"}, "ground_state": {"method": "r²SCAN+rVV10", "program": "dft", "energy_above_hull_meV_per_atom": 53, "magnetic_order": "none"}, "notes_on_the_results": {"notes": ["The bands have a gap of 5.57 eV, against a gap of 5.57 eV without spin–orbit coupling. Without spin–orbit coupling the ground state has a narrower gap, of 5.47 eV, but these bands' own was kept.", "Within 0.3 eV of their bottom, the conduction bands have minima at the zone-boundary point k = (0, 1, 0) (one valley). Here k is in the reciprocal axes of the conventional cell. Valleys with a barrier of under 15 meV between them count as one."]}, "run_times": {"this_property": ["r²SCAN single point, 2 runs (22 atoms): 8 s (36 k-points) and 17 s (144 k-points) on 4 vCPUs (AMD EPYC).", "r²SCAN single point with band energies (22 atoms, 36 k-points, bands at 63 k-points): 9 s on 16 vCPUs (AMD EPYC).", "r²SCAN single point with band energies (22 atoms, 36 k-points, bands at 11 k-points): 10 s on 4 vCPUs (AMD EPYC).", "r²SCAN+SOC single point with band energies, 3 runs (22 atoms, 36 k-points): from 33 s (bands at 36 k-points) to 92 s (bands at 118 k-points) on 16 vCPUs, summing to 2.7 min.", "BoltzTraP2, band interpolation and Boltzmann transport (22 atoms, 15 bands, 126 irreducible k-points): 4 s on 4 vCPUs (AMD EPYC).", "BoltzTraP2, band interpolation and search for valleys (22 atoms, 15 bands, 126 irreducible k-points): 2 s on 4 vCPUs (AMD EPYC).", "Together these used 49 vCPU-minutes."]}}